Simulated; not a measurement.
{"formula": "TiO(SeO4)", "space_group": "Pnma", "property": "relaxed structure and formation energy", "method": {"name": "r²SCAN", "program": "dft", "known_error": "On oxides and halides in our tests, it missed measured formation enthalpies by 0.07 eV per atom and volumes by 1% on average. Its competing phases and elements may have used any of our builds. Put on one zero, their energies agreed within 0.13 meV per atom in nine of ten, but about one magnetic run in fifty ended in another state."}, "notes": ["A learned potential took the relaxation's first steps, and DFT finished it. No distortion of lower symmetry was looked for, except any that an order of spins or orbitals brings, so the crystal may be unstable against one.", "The hull is built from a list of measured and predicted phases of these elements, in the same method. Most of those were relaxed by a learned potential and then loosely by DFT, which in a few left the potential's cell as it was.", "In our tests the cohesive energies of 22 transition metals missed by 0.4 eV per atom on average, and a compound carries its elements' errors in proportion.", "A label such as O1 counts that element's sites, in the structure's order.", "The gap in r²SCAN is typically 20 to 30% too narrow, by our tests."], "caution": "Some of these results are doubtful; see the notes after them.", "structure": {"cell": {"a": 11.47, "b": 5.398, "c": 6.745}, "sites": [["Ti", "4c", 0.0528, 0.25, 0.1485], ["Se", "4c", 0.3455, 0.25, 0.977], ["O", "4a", 0, 0, 0], ["O", "4c", 0.2037, 0.25, 0.0048], ["O", "4c", 0.4019, 0.25, 0.2004], ["O", "8d", 0.119, 0.0025, 0.3605]], "relaxed_in": "r²SCAN", "before_relaxation": {"source": "a guess, made by putting other elements into another crystal's structure, and relaxing or resizing it with learned potentials", "space_group": "Pnma", "cell": {"a": 11.465, "b": 5.399, "c": 6.762}, "sites": [["Ti", "4c", 0.0523, 0.25, 0.1487], ["Se", "4c", 0.345, 0.25, 0.9747], ["O", "4a", 0, 0, 0], ["O", "4c", 0.2033, 0.25, 0.0037], ["O", "4c", 0.4019, 0.25, 0.1974], ["O", "8d", 0.1198, 0.0025, 0.3578]]}}, "values": {"formation_energy_eV_per_atom": -1.729, "energy_above_hull_meV_per_atom": 38, "cohesive_energy_eV_per_atom": 4.79, "band_gap_eV": 2.73, "gap_is_direct": true, "least_direct_gap_eV": 2.73, "density_g_per_cm3": 3.29, "volume_Å3_per_atom": 14.92, "magnetic_order": "none", "dimensions_of_bonding": 3, "is_polar": false, "nearest_neighbours_Å": {"Se–O": 1.62, "Ti–O": 1.79}, "neighbours": {"Ti": "6 O at 1.79 to 2.10 Å [TiO₆ octahedron, uneven bonds, angles 79 to 98°]", "Se": "4 O (2 at 1.62 and 2 at 1.64 Å) [SeO₄ tetrahedron, angles 107 to 114°]", "O1": "2 Ti at 1.79 Å (180° apart)", "O2": "1 Se at 1.64 Å and 1 Ti at 1.98 Å (Se–O–Ti 157°)", "O3": "1 Se at 1.64 Å and 1 Ti at 2.01 Å (Se–O–Ti 144°)", "O4": "1 Se at 1.62 Å and 1 Ti at 2.10 Å (Se–O–Ti 163°)"}, "shortest_distances_of_other_pairs_Å": {"Ti–Ti": 3.57}, "lowest_mixture_of_other_formulas": [{"formula": "Ti(SeO3)2", "space_group": "P2_1/c", "share_of_atoms": 0.643, "formation_energy_eV_per_atom": -1.634, "structure_is_from": "the Materials Project"}, {"formula": "TiO2", "space_group": "I4_1/amd", "share_of_atoms": 0.214, "formation_energy_eV_per_atom": -3.326, "structure_is_from": "the Materials Project"}, {"formula": "O2", "space_group": "C2/m", "share_of_atoms": 0.143, "formation_energy_eV_per_atom": -0.028, "structure_is_from": "the Materials Project"}], "energy_above_that_mixture_meV_per_atom": 38}, "notes_on_the_results": {"notes": ["Through its 6 O, Ti shares corners with 2 Ti (Ti–O–Ti 180°) and 4 Se. Through its 4 O, Se shares corners with 4 Ti.", "The formation energy is relative to ω-Ti (lower in r²SCAN than its usual form), trigonal Se and O₂ molecules.", "Another structure of this formula, one built by analogy with a form of TiSO₅, in space group C2/c, lies 19 meV per atom below the crystal. That structure has a formation energy of −1.748 eV per atom and 13.2 Å³ per atom, and is listed with 28 atoms in its primitive cell. On its own mesh of k-points, that structure's gap is 3.1 eV in r²SCAN.", "The TiO₂ in the mixture lies 14 meV per atom below its usual form, which is in space group P4_2/mnm (COD 9001681).", "The relaxed crystal is itself among the listed phases, one built by analogy with a form of TiSO₅.", "No moments survive from a start with parallel spins.", "The band gap is direct, at Γ. The valence bands are as high at the zone-boundary point k = (0.5, 0, 0.5), to within 0.01 eV. The conduction bands are as low at a point near k = (0.33, 0, 0), to within 0.01 eV. Here k is in the reciprocal axes of the conventional cell."]}, "run_times": {"relaxation_and_ground_state": ["The learned potential PET-MAD, first guess at the structure, which DFT may not use (28 atoms): 12 s on 4 vCPUs (AMD EPYC).", "r²SCAN single point (28 atoms, 24 k-points, spin-polarised): 13 s on 4 vCPUs (AMD EPYC).", "r²SCAN single point (28 atoms, 108 k-points): 10 s on 16 vCPUs (AMD EPYC).", "r²SCAN relaxation (28 atoms, 24 k-points, 5 steps): 10 s on 16 vCPUs (AMD EPYC).", "r²SCAN single point with band energies, 2 runs (28 atoms, 24 k-points): 12 s (bands at 39 k-points) and 16 s (bands at 61 k-points) on 16 vCPUs (AMD EPYC).", "Together these used 14 vCPU-minutes."]}}